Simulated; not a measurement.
{"formula": "LiAg2PS4", "space_group": "I-42m", "property": "point defect", "of": {"defect": "F on S's site"}, "method": {"name": "HSE06 supercell at one k-point, with the atoms held where r²SCAN left them after a search in PBEsol, and corrected for its size", "program": "VASP 6.6.1, with our DFT code for the band gap and the permittivities, and pydefect 0.10.1 for the correction"}, "notes": ["Charges from +1 to −1 were calculated, in a supercell of 48 atoms whose images lie 10.4 Å apart. There, at one mean-value k-point, away from Γ, VASP relaxed nine defect structures with PBEsol, and then, with r²SCAN, the best at each charge that the defect held. A relaxation stops, often at its first step in the second functional, once it is predicted to gain under 4 meV more in the first or 8 meV in the second, and that gain is counted. One that runs out of steps may have up to 50 meV left. The size correction (after Kumagai and Oba) uses a static permittivity of 8.2 to 8.6 by axis.", "Only the nearest neighbours are listed, so longer bonds may be left out.", "The remaining notes are on the crystal's structure and ground state.", "r²SCAN puts Cu's and Ag's filled d levels too high, so such a compound's gap is typically 0.6 to 1.1 eV too narrow, and can close."], "caution": "Some of these results are doubtful; see the notes after them.", "values": {"host_band_gap_eV": 2.76, "stable_charges": [1, -1], "transition_levels": [{"charges": "+1/-1", "above_valence_band_eV": 1.35, "below_conduction_band_eV": 1.41}]}, "structure": {"cell": {"a": 5.605, "c": 10.832}, "sites": [["Li", "2a", 0, 0, 0], ["Ag", "4d", 0, 0.5, 0.25], ["P", "2b", 0, 0, 0.5], ["S", "8i", 0.2147, 0.2147, 0.393]], "relaxed_in": "r²SCAN", "starting_structure": "a calculated one from the Open Quantum Materials Database"}, "ground_state": {"method": "r²SCAN", "program": "our DFT code", "energy_above_hull_meV_per_atom": 22, "magnetic_order": "none"}, "notes_on_the_results": {"notes": ["VASP then ran HSE06 on four of the defect's structures and on the perfect cell, with the atoms held. Those are the states that were stable in r²SCAN or might become so, and the hybrid hasn't tested any other charge. The valence-band top is the perfect cell's highest level, moved by r²SCAN's step from its k-point to the true top, and the gap of 2.8 eV is HSE06's by our DFT code.", "As the Fermi level rises through the gap, the defect's charge goes from +1 to −1. (+1/−1) lies 1.35 eV above the valence-band top and 1.41 eV below the conduction-band bottom. It takes more than one electron at once (negative U), and there the charge 0 lies 0.46 eV higher.", "Counting from the valence-band top, the study from r²SCAN's energies, in the same gap, has (+1/−1) at 1.26 eV.", "At a charge of +1, it has 1 P at 1.61 Å, where S had 1 P at 2.06 Å, 2 Ag at 2.53 Å and 1 Li at 2.54 Å (of which 1 Li is now 2.94 Å away and 2 Ag are now 3.60 Å away), and lies 0.6 Å off the site, and 2 Ag atoms have moved 0.7 Å away from the defect's site. At a charge of −1, it has 1 Li at 1.73 Å and 2 Ag at 2.34 Å, where S had 1 P at 2.06 Å, 2 Ag at 2.53 Å and 1 Li at 2.54 Å (of which 1 P is now 3.24 Å away), and lies 1.3 Å off the site.", "HSE06 often makes so wide a gap too narrow, by a few tenths of an eV or, in the widest, by over 2 eV, so levels may lie further from one edge or both than is given, and one just inside the true gap may be missed."], "on_the_method": {"known_error": "Twenty donors' levels were 0.13 eV from measured ones on average, but the eight deeper than 0.1 eV were 0.3 off and the worst 1.2."}}, "run_times": {"this_property": ["Our DFT code, r²SCAN single point (8 atoms, 75 k-points): 4 s on 4 vCPUs (AMD EPYC).", "Our DFT code, HSE06 single point with band energies (8 atoms, 75 k-points, bands at 3 k-points): 31 s on 16 vCPUs (AMD EPYC).", "Our DFT code, r²SCAN single point with band energies (8 atoms, 5×5×5 k-mesh, bands at 4 k-points): 5 s on 4 vCPUs (AMD EPYC).", "Our DFT code, r²SCAN DFPT Γ-point phonons, permittivity and Born charges with their ground state (8 atoms, 5×5×5 k-mesh, further k-points of its own for the field's response): 17 s on 16 vCPUs (AMD EPYC).", "pydefect, finite-size charge corrections, 13 runs: 1 to 3 s each on 4 vCPUs (AMD EPYC), summing to 28 s.", "Its runs, timed or not, include those on the perfect crystal, and the semilocal search for the defect's structures."]}}